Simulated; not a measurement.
{"formula": "CrF5", "space_group": "Pbcm", "property": "dielectric response", "method": {"name": "r²SCAN+U+rVV10 (U = 1 eV on Cr) finite displacements for the vibrations and the Born charges, by forces and Berry phases, and HSE06 perturbation theory for the electronic permittivity, at 0 K, in its magnetic order", "program": "dft", "known_error": "In our tests of this method on magnetic insulators in which HSE06 gave a value, most of them with a U, the electronic permittivity was typically 5% from the measured one (12 crystals, whose mean errors reached 10%), and the static one typically 7% (15, many measured at room temperature, whose mean errors reached 21%), but no tested crystal was made of layers or chains."}, "notes": ["Perturbation theory here doesn't take r²SCAN with spin, so the electronic permittivity is HSE06's, on the same structure.", "The indices and the reflectance, at normal incidence, hold well below the gap and above the vibrations, and the polarisability is by Clausius and Mossotti's relation. A single permittivity is a mean over directions, and the single index and the reflectance follow from the mean electronic permittivity. The principal indices are listed lowest first, and the birefringence is their spread.", "Tensors have x along a and y in the plane of a and b, and a Born tensor is that of the atom at its site's listed position, with a row for each direction of the field. An element's sites are numbered in the structure's order.", "The listed frequencies are harmonic, at Γ and transverse, with each degenerate set given once. Stability away from Γ wasn't calculated.", "The remaining notes are on the crystal's structure and ground state.", "In our tests on five chlorides and bromides, the gap in r²SCAN with a U was up to 1.5 eV too narrow. We have tested no fluoride, whose gap may be several eV too narrow.", "r²SCAN+U+rVV10 can choose the wrong magnetic order, or give one to a crystal that really has none."], "caution": "Some of these results are doubtful; see the notes after them.", "structure": {"cell": {"a": 7.477, "b": 7.506, "c": 5.501}, "sites": [["Cr", "4d", 0.2409, 0.0885, 0.25], ["F", "4c", 0.1511, 0.25, 0], ["F", "4d", 0.0245, 0.0216, 0.25], ["F", "4d", 0.4194, 0.2278, 0.25], ["F", "8e", 0.3141, 0.5507, 0.5254]], "relaxed_in": "r²SCAN+U+rVV10 (U = 1 eV on Cr)", "starting_structure": "a calculated one from the Materials Project"}, "values": {"static_permittivity": 5.13, "electronic_permittivity": 2.53, "ionic_permittivity": 2.61, "refractive_index": 1.59, "principal_refractive_indices": [1.575, 1.578, 1.615], "birefringence": 0.04, "reflectance_below_the_gap": 0.052, "electronic_polarisability_Å3_per_formula_unit": 6.21, "static_permittivity_tensor": [[3.3, 0, 0], [0, 4.15, 0], [0, 0, 7.95]], "electronic_permittivity_tensor": [[2.48, 0, 0], [0, 2.49, 0], [0, 0, 2.61]], "born_charges_e": [{"site": "Cr", "mean": 4.26, "tensor": [[3.84, 0.12, 0], [-0.11, 4.15, 0], [0, 0, 4.79]]}, {"site": "F1", "mean": -1.22, "tensor": [[-0.51, 0, 0], [0, -1.3, 1.01], [0, 1.22, -1.84]]}, {"site": "F2", "mean": -0.79, "tensor": [[-1.38, -0.38, 0], [-0.49, -0.51, 0], [0, 0, -0.46]]}, {"site": "F3", "mean": -0.69, "tensor": [[-0.94, -0.48, 0], [-0.45, -0.68, 0], [0, 0, -0.44]]}, {"site": "F4", "mean": -0.78, "tensor": [[-0.5, -0.24, 0.27], [-0.27, -0.83, 0.55], [0.33, 0.57, -1.02]]}], "infrared_active_frequencies_cm-1": [33, 69, 73, 115, 178, 183, 189, 227, 242, 260, 284, 288, 290, 313, 321, 346, 407, 462, 498, 695, 708, 717, 742, 777, 779, 811], "permittivity_that_each_adds": [0.0, 0.01, 0.02, 0.31, 0.0, 0.63, 0.0, 0.07, 0.18, 0.0, 0.03, 0.08, 0.26, 0.05, 0.12, 0.01, 0.03, 0.2, 0.14, 0.0, 0.01, 0.16, 0.09, 0.11, 0.04, 0.04], "other_optical_frequencies_cm-1": [53, 57, 67, 68, 78, 88, 90, 100, 122, 133, 137, 179, 183, 189, 192, 202, 213, 224, 230, 247, 254, 293, 296, 298, 307, 326, 330, 332, 342, 385, 388, 402, 464, 514, 691, 707, 725, 750, 750, 763, 773, 802, 837], "highest_polar_longitudinal_frequency_cm-1": 861}, "ground_state": {"method": "r²SCAN+U+rVV10", "program": "dft", "energy_above_hull_meV_per_atom": 0, "magnetic_order": "antiferromagnetic"}, "notes_on_the_results": {"notes": ["Of the 2.61 that the ions add to the mean permittivity, 0.63 comes from the vibration at 183 cm⁻¹ (kinetic energy 89% F and 11% Cr), 0.31 from that at 115 cm⁻¹ (99% F) and 0.26 from that at 290 cm⁻¹ (85% F and 15% Cr). The polar vibrations' mean frequency, weighted by what each adds and taken over inverse squares, is 215 cm⁻¹. That leaves out those under 115 cm⁻¹, which together add only 0.03.", "The lowest optical vibration's kinetic energy is 82% F and 18% Cr, and the highest one's 58% F and 42% Cr.", "Where the gap without exact exchange is narrow or closed, as it is here, HSE06's electronic permittivity can be far off.", "The structure's symmetry forbids piezoelectricity.", "For comparison, the crystal was relaxed again and calculated wholly in PBEsol, with a U of 2.8 eV on Cr, without dispersion forces. Its volume there is 31.4% larger. That gives a mean electronic permittivity of 2.23 and a static one of 4.54, with the lowest vibration at 10 cm⁻¹. That relaxation, and any run in PBEsol with phonons or Berry phases, count in this record's times, but not in its values."]}, "run_times": {"this_property": ["r²SCAN+U+rVV10 finite-difference Γ-point phonons with their ground state (24 atoms, 72 k-points, spin-polarised): 63 min on 16 vCPUs (AMD EPYC).", "r²SCAN+U+rVV10 single point with Berry-phase polarisation, 22 runs (24 atoms, 175 k-points, spin-polarised): 2.0 to 4.8 min each on 16 vCPUs (AMD EPYC), summing to 81 min.", "HSE06 single point (24 atoms, 24 k-points, spin-polarised): 6.7 min on 16 vCPUs (AMD EPYC).", "HSE06 DFPT permittivity and Born charges with their ground state (24 atoms, 24 k-points, spin-polarised): 25 min on 32 vCPUs (AMD EPYC).", "PBEsol+U single point, 4 runs (24 atoms, spin-polarised): from 16 s (16 k-points, light settings) to 25 s (36 k-points) on 4 vCPUs (AMD EPYC), summing to 83 s.", "PBEsol+U search for the lowest filling of the orbitals, 2 runs (24 atoms, spin-polarised, light settings): 13 s (8 k-points) and 95 s (12 k-points) on 4 vCPUs (AMD EPYC).", "PBEsol+U relaxation, 3 runs (24 atoms, spin-polarised): from 19 s (54 k-points, 2 steps) to 78 s (72 k-points, 17 steps) on 16 vCPUs (AMD EPYC), summing to 2.0 min.", "PBEsol+U single point with band energies, 2 runs (24 atoms, 90 k-points, spin-polarised): 22 s (bands at 8 k-points) and 34 s (bands at 37 k-points) on 16 vCPUs (AMD EPYC).", "PBEsol+U DFPT Γ-point phonons, permittivity and Born charges with their ground state (24 atoms, 54 k-points, 96-point k-mesh for the field's response in a reduced basis, spin-polarised): 41 min on 16 vCPUs (AMD EPYC).", "Together these used 65 vCPU-hours."]}}